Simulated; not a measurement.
{"step": "CH2CC(C)CHCHC* → CH2CCCHCHC* + C*", "face": "NiSi(111)", "about": "Part of a network of reactions for the thermal atomic layer deposition of NiSi on itself. The slab was cut from the crystal at rev-vdW-DF2's lattice (a = 5.156, b = 3.364, c = 5.600 Å), and is 8.2 Å thick, with its lowest 57% of atoms held and Ni and Si outermost. In rev-vdW-DF2 it had the lowest surface energy, by only 1 to 3%, of 39 endings of 9 low-index faces that aren't polar, each in its smallest cell, at chemical potentials midway between those of the film's equilibria with its two neighbouring solids. In rev-vdW-DF2's tests of this slab with Cl, CO and an adatom, a finer k-mesh than the energies' moved an energy of adsorption by up to 0.01 eV (0.8%), a wider cell (where the site was the same) by 0.009 eV (0.7%), and more held layers by 0.03 eV (2.3%), where the percentages are of those energies' mean size.", "method": "Plane-wave PAW DFT in our DFT code. rev-vdW-DF2 made the structures and vibrations, from starts that learned potentials proposed, and r²SCAN+rVV10, optB88-vdW and RPBE are single points on those structures. optB88-vdW is close kin to rev-vdW-DF2, so their agreement shows little, and RPBE has no dispersion, so it binds large fragments too weakly. A star marks what is adsorbed. Each fragment is alone in its cell on a clean face, where a film that grows is crowded and rough. Energies are electronic, with no zero-point energy unless they say so. The slab is Ni42Si48, with its lowest 51 atoms held, in a cell of 1.16 nm² by 25 Å, with a dipole correction. Its k-mesh is 2×2 shifted for structures and 3×3 shifted for energies, which are extrapolated from a Gaussian smearing of 0.2 eV. Each energy had a search for lower electronic states. rev-vdW-DF2's also tested for a magnet, and the other methods have spin only where it found one. Wavenumbers are with the slab held still, so by the reduced mass the stretch of a bond to one of its atoms is too low, by up to about half where that atom is much the lighter. Reactants and products are each at their lowest found, and apart, from runs that aren't among those timed here. Atoms count as bonded within 1.22 times the sum of their covalent radii plus 0.1 Å, and hollows of different stacking aren't told apart.", "search": "The learned potential PET-MAD began 18 scans and 40 guesses with the bonds half made, and refined the lowest, which it also tried at 24 other places. Another learned potential climbed from 32 copies of the lowest tops. DFT tried 4 of the lowest paths, and a lower one may exist. Moves between sites and conformers are taken to be faster than the step. One calculator jumped between all these structures, which is the likely cause of any warning on its trajectory's energy.", "known_errors": ["Against 15 barriers of small molecules on Ru, Rh, Ir and NiAl, derived from measurements (three are those of functionals that match molecular beams, one of them RPBE), the mean absolute error was 0.41 eV (46% of the mean size) in rev-vdW-DF2, 0.50 (55%) in r²SCAN+rVV10, 0.35 (39%) in optB88-vdW and 0.16 (18%) in RPBE. On average rev-vdW-DF2 put the 7 from the gas 0.56 eV (77%) too low, the 5 splittings on the surface 0.29 eV (31%) too low and the 3 recombinations 0.28 eV (22%) too high. In rev-vdW-DF2, 29 differences between them of over 0.2 eV (0.87 on average) were 58% off, and 86% had the right sign. So rev-vdW-DF2 missed our pass mark (0.2 eV and 25%, with differences under 50% off and 85% right in sign). RPBE met it. Trends between faces are barely tested. No measured case had a halogen, a precursor or a large ligand, or was on Mo or a silicide.", "A random 162 steps were searched again on PET-MAD alone, about three times as hard and from another seed. In rev-vdW-DF2 its top was over 0.1 eV lower (about 14% of a typical barrier) in 24, and that much higher in 11. Only 10 of the lower ones were converged saddles that lead to the products, and those were at most 0.5 eV lower.", "As a test of the program alone, VASP made r²SCAN+rVV10 single points on the same structures for 1099 steps of smaller fragments without spin. Its barriers differed from our DFT code's by a mean 0.004 eV (0.6% of their mean size), and by at most 0.03."], "outcome": "The top is a saddle that was converged on DFT's forces, with a negative curvature along its mode. DFT relaxations from its two sides gave the structures before and after it. Those could stop at 0.05 eV/Å, so either may be a shelf and no true minimum.", "top_above_the_reactants_eV": {"rev-vdW-DF2": 1.49, "r²SCAN+rVV10": 1.53, "optB88-vdW": 1.56, "RPBE": 1.53, "range": "0.07 eV, 5% of their mean size (0.07 eV without RPBE)"}, "reaction_energy_eV": {"rev-vdW-DF2": 0.15, "r²SCAN+rVV10": -0.09, "optB88-vdW": 0.2, "RPBE": 0.3, "range": "0.39 eV, 211% of their mean size (0.29 eV without RPBE)", "signs": "differ"}, "rates": {"about": "By transition-state theory, at kT/h over the highest in free energy of the top and the two sides, with no tunnelling, diffusion or count of equivalent paths. Where two fragments meet, a constant is per site, and is to be multiplied by both coverages. The adsorbate's atoms vibrate harmonically on a rigid slab, with imaginary modes and those under 50 cm⁻¹ raised to that, which understates the entropy of what is loosely bound.", "°C": [200, 300, 400], "forward": {"rev-vdW-DF2_zero_point_change_to_the_top_eV": -0.07, "rev-vdW-DF2_prefactor_over_the_top_at_300_°C_per_s": "2.3e+12", "log10_rate_constant_per_s": {"rev-vdW-DF2": [-2.8, -0.1, 1.7], "r²SCAN+rVV10": [-3.2, -0.4, 1.5], "optB88-vdW": [-3.6, -0.8, 1.2], "RPBE": [-3.2, -0.5, 1.5], "range": [0.8, 0.7, 0.5], "range_without_RPBE": [0.8, 0.7, 0.5]}}, "backward": {"rev-vdW-DF2_zero_point_change_to_the_top_eV": -0.05, "rev-vdW-DF2_prefactor_over_the_top_at_300_°C_per_s": "1.2e+13", "log10_rate_constant_per_s": {"rev-vdW-DF2": [-0.8, 1.7, 3.4], "r²SCAN+rVV10": [-3.7, -0.8, 1.3], "optB88-vdW": [-1.0, 1.5, 3.3], "RPBE": [0.4, 2.7, 4.3], "range": [4.1, 3.5, 3.0], "range_without_RPBE": [2.9, 2.5, 2.1]}}}, "in_rev-vdW-DF2": {"apart": {"CH2CC(C)CHCHC*": "C to 1 Ni and 3 Si; C to 1 Ni and 2 Si; C to 1 Si", "C*": "C to 1 Ni and 3 Si", "CH2CCCHCHC*": "C to 1 Ni and 3 Si; C to 1 Ni and 1 Si; C to 1 Si (×2)"}, "along_the_path": {"before": {"eV_against_the_top_on_the_structures_mesh": -1.13, "parting_C6–C7_Å": 1.47, "bonded": "C to 3 Si; C to 1 Si (×2); C to 2 Si; C to 1 Ni and 2 Si"}, "top": {"eV_against_the_top_on_the_structures_mesh": 0.0, "parting_C6–C7_Å": 2.27, "bonded": "C to 3 Si; C to 1 Si (×2); C to 1 Ni and 3 Si; C to 1 Ni and 1 Si"}, "after": {"eV_against_the_top_on_the_structures_mesh": -0.33, "parting_C6–C7_Å": 3.02, "bonded": "C to 3 Si; C to 1 Si (×2); C to 2 Ni and 3 Si; C to 1 Ni and 1 Si"}}, "at_the_top": {"bonds_to_the_slab_Å": {"C1–Si(s)": [1.92, 1.96, 2.04], "C6–Si(s)": [1.98], "C7–Si(s)": [1.91, 1.92, 2.05], "C7–Ni(s)": [2.12], "C8–Ni(s)": [1.96], "C8–Si(s)": [2.31], "C9–Si(s)": [1.98]}, "own_bonds_Å": {"C1–C2": 1.46, "C2–C4": 1.37, "C4–C6": 1.43, "C6–C8": 1.37, "C8–C9": 1.47}, "bader_charge_e": -4.53, "bader_charges_e": {"C1": -1.65, "C2": -0.01, "C4": 0.0, "C6": -0.51, "C7": -1.78, "C8": -0.22, "C9": -0.53}, "work_function_eV": {"clean": 4.92, "with_it": 4.37}, "d_band_centre_of_the_bonded_atoms_when_clean_eV": -2.1, "largest_move_of_a_slab_atom_Å": 0.43, "wavenumbers_cm-1": "222i 143 192 225 264 291 326 369 392 470 485 500 582 623 628 720 751 763 882 901 941 1051 1055 1085 1128 1320 1396 1444 1463 2938 3013 3044 3072", "structure_Å": "C1 0.00 0.00 0.61; C2 -0.02 -0.19 2.06; H3 0.51 0.50 2.71; C4 -0.76 -1.23 2.58; H5 -0.81 -1.43 3.65; C6 -1.53 -1.96 1.63; C7 -0.48 -3.30 0.12; C8 -2.86 -2.21 1.46; C9 -3.88 -1.25 1.89; H10 -3.60 -0.48 2.63; H11 -4.89 -1.67 2.06; Si(s) -1.21 -1.41 -0.24; Si(s) -0.09 1.71 -0.33; Si(s) 1.57 -0.57 -0.33; Ni(s) 0.57 -2.37 -1.48; Si(s) -1.67 -4.77 -0.24; Si(s) 1.32 -3.91 0.18; Ni(s) -3.37 -3.08 -0.23; Si(s) -3.85 -0.75 -0.03"}}, "doubts": ["Some of these results are doubtful; see the notes after them."], "notes_on_the_results": {"doubts": ["C* moves distant atoms of the slab by up to 0.46 Å, so its energy may include a change of the face itself."]}, "run_times": ["a search for a fragment's poses with the learned potential PET-MAD (101 atoms): 897 s on 16 vCPUs (AMD EPYC).", "a search for a step's saddles with the learned potential PET-MAD (101 atoms): 1,413 s on 16 vCPUs (AMD EPYC).", "rev-vdW-DF2 search for a saddle and its ends in our DFT code, with the learned potential PET-MAD choosing the steps, 2 runs (101 atoms): 607 to 1,302 s each on 16 vCPUs (AMD EPYC).", "rev-vdW-DF2 relaxation of a slab in our DFT code (90 atoms): 40 s on 16 vCPUs (AMD EPYC).", "rev-vdW-DF2 single point on a slab in our DFT code, with a search for lower electronic states, 3 runs (90 to 101 atoms): 27 to 359 s each on 16 vCPUs (AMD EPYC).", "r²SCAN+rVV10 single point on a slab in our DFT code, with a search for lower electronic states, 2 runs (90 to 101 atoms): 126 to 269 s each on 16 vCPUs (AMD EPYC).", "optB88-vdW single point on a slab in our DFT code, with a search for lower electronic states, 2 runs (90 to 101 atoms): 44 to 112 s each on 16 vCPUs (AMD EPYC).", "RPBE single point on a slab in our DFT code, with a search for lower electronic states, 2 runs (90 to 101 atoms): 29 to 65 s each on 16 vCPUs (AMD EPYC).", "searches for saddles and their ends with a learned potential, and not DFT (101 atoms): 24 s on one shared H100.", "rev-vdW-DF2 force constants of an adsorbate by finite differences in our DFT code, 2 runs (101 atoms): 641 to 1,266 s each on 16 vCPUs (AMD EPYC)."]}